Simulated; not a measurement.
{"formula": "Bi2MgIrO6", "space_group": "P2_1/c", "property": "orbital make-up of the electronic states", "method": {"name": "r²SCAN, with Löwdin's projections of the states", "program": "our DFT code", "known_error": "In our tests on 61 crystals, our DFT code and VASP agreed within 0.05 eV on a centre and 1 point on a share nine times in ten, but another choice of orbitals often changes a share by 10 to 60% of itself, and typically moves a centre by 0.1 eV, or by 0.3 for an early metal's d and 0.7 for a metal's p."}, "notes": ["Our DFT code projects the states on free atoms' orbitals, made orthogonal by Löwdin's method, and our own script averages over energy, so counts and shares are approximate.", "A shell's centre is the mean energy of the middle 80% of its filled states, over all its element's atoms, and its marks are the means around their 10% and 90% points. Its count includes its share of the bonds, so a formally empty shell has one too.", "What a shell has below the lowest energy that is counted, as in the 2s bands of N, O and F, is left out, so its count can be short.", "Energies are from the Fermi level, and states are counted down to −12 eV, or −17 for Bi 6s. A shell may have gaps between its marks, so its centre is a mean and needn't be a level. Weight in a distant band can pull a mark far out, and the centre too.", "Densities of states are of both spins, and are converged to about 5%, except beside narrow peaks and in dips. Those at the Fermi level are averaged over about 0.1 eV, so beside a steep edge they take in its tail.", "The rest of the states lies in shells that aren't named, such as most elements' outer s, or in no orbital, as between the atoms. Most metals' empty p shells aren't projected on, so their neighbours' counts and shares take in part of that weight.", "These states are calculated without spin–orbit coupling, which would split Bi 6p and Ir 5d.", "The remaining notes are on the crystal's structure and ground state.", "Without a U, r²SCAN can turn an insulating oxide or halide with moments into a metal.", "The magnetic orders were compared without spin–orbit coupling, which is strong on Ir, and can change which is lowest.", "r²SCAN can give a metal moments that are too large, or that the real one lacks, and can choose the wrong order."], "caution": "The crystal's structure or ground state is in some doubt; see the notes after the results.", "values": {"filled_shells": {"Bi 6s": {"electrons_per_atom": 1.8, "centre_eV": -9.6, "lower_mark_eV": -11.3, "upper_mark_eV": -2.5}, "Bi 6p": {"electrons_per_atom": 1.3, "centre_eV": -4.93, "lower_mark_eV": -7.0, "upper_mark_eV": -1.5}, "Ir 5d": {"electrons_per_atom": 6.7, "centre_eV": -3.54, "lower_mark_eV": -7.0, "upper_mark_eV": -0.5}, "O 2p": {"electrons_per_atom": 5.0, "centre_eV": -4.26, "lower_mark_eV": -7.0, "upper_mark_eV": -1.9}}, "states_at_the_fermi_level_per_eV_per_atom": 0.1, "mean_states_per_eV_per_atom_in_ranges_from_the_fermi_level": {"−1.5 to 0 eV": 0.33, "−0.3 to 0 eV": 0.15, "0 to 0.3 eV": 0.25, "0 to 1.5 eV": 0.067}, "shares_at_the_fermi_level_percent": {"Ir 5d": 56, "O 2p": 34, "Bi 6p": 6, "Bi 6s": 2, "the rest": 2}, "states_at_the_fermi_level_per_eV_per_atom_of_its_element": {"Bi 6s": 0.009, "Bi 6p": 0.028, "Ir 5d": 0.56, "O 2p": 0.057}}, "structure": {"cell": {"a": 5.568, "b": 5.721, "c": 9.481, "beta": 124.01}, "sites": [["Bi", "4e", 0.2314, 0.0654, 0.727], ["Mg", "2a", 0, 0, 0], ["Ir", "2d", 0.5, 0, 0.5], ["O", "4e", 0.1637, 0.0331, 0.2572], ["O", "4e", 0.2034, 0.6808, 0.0221], ["O", "4e", 0.3466, 0.2284, 0.0598]], "relaxed_in": "r²SCAN", "starting_structure": "a calculated one from the Alexandria database"}, "ground_state": {"method": "r²SCAN", "program": "our DFT code", "energy_above_hull_meV_per_atom": 54, "magnetic_order": "ferromagnetic", "kind_of_order_is_decided_in_this_method": false}, "notes_on_the_results": {"notes": ["Within 1.5 eV of the Fermi level the density of states, per eV and atom and averaged over about 0.1 eV, is highest (0.72) at −0.70 eV. It stays above half of that from −0.97 to −0.38 eV. Within 1.5 eV of the Fermi level it is lowest (0.000) at +1.10 eV.", "The remaining notes are on the crystal's structure and ground state.", "The magnetic order is undecided, since the lowest states are too close to rank with confidence.", "Spin–orbit coupling takes the ground state's density of states at the Fermi level from 0.10 to 0.20 per eV per atom."]}, "run_times": {"this_property": ["Our DFT code, r²SCAN single point with density of states (20 atoms, 210 k-points, 1,296-point k-mesh for the density of states, spin-polarised): 2.5 min on 16 vCPUs (AMD EPYC)."]}}